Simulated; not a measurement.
{"material": "amorphous Ge₇Te₅₄S₃₉", "family": "infrared chalcogenide glasses", "design": {"base": "Te", "second": "Ge", "second_percent": 7, "third": "S", "third_percent": 39, "fourth": null, "fourth_percent": 0}, "nominal_atomic_percent": {"Ge": 7.0, "S": 39.0, "Te": 54.0}, "method": "One cell of this glass, which learned potentials quenched from the melt and DFT then relaxed. One cell's values scatter about the glass's. The melts were cooled under a load, which was chosen to bring six trial glasses near their measured densities. So fast a quench leaves more disorder than a real glass has, and the composition may really crystallise or unmix. VASP then calculated the cells in r²SCAN+rVV10 at one k-point, without spin. A cell counts as relaxed if no force is over 0.15 eV/Å. A learned potential proposes how the ions follow a strain or a field, and directions in which it slides are pinned. That can leave one cell's modulus a fifth too high. The moduli are Voigt's averages, an upper bound. Neighbours are counted within 0.4 Å of the sum of their covalent radii but not across four-membered rings, and their means are over the atoms. The mean bond length averages each kind of bond's median. The formation energy is from the elements' crystals and molecules, whose runs had their own cutoff and k-meshes, with no correction. The electrons' responses are plain r²SCAN's. The spectrum is of independent electrons on a finer mesh, with the empty bands raised by HSE06's shift. Tauc's line is fitted where α is 100,000 to 400,000 per cm. The index is at 1550 nm, from that spectrum alone. The index leaves out the defects' absorption, below the Tauc gap or under 0.25 eV in r²SCAN. A nearly gapless cell's index can be a fifth from the others'.", "check_against_measurements": {"summary": "Against measurements on chalcogenide films and glasses, this method's mean error, and its root-mean-square error in a change, were: density 3% low and 4% (32 cases, and 1 with no value); Young's modulus 14% low and 20% (32 cases); index 7% high and 11% (18 cases); dielectric constant κ 4% high and 24% (8 cases, and 2 with no value); Tauc gap 22% low and 29% (27 cases). Over amorphous materials of all sorts, they were 1% high and 2% for 50 bond lengths, and 1% high and 13% for 53 coordination numbers. Between like materials the Tauc gap did no better than predicting no change. There were too few cases to judge dielectric constant κ. No formation energy or thermal conductivity was compared.", "properties": {"density": {"bar": "met", "least_change_taken_as_resolved": "10%"}, "Young's modulus": {"bar": "missed, with an error in a change of 20%, against a bar of 13% and 44% for predicting no change", "least_change_taken_as_resolved": "22%"}, "refractive index": {"bar": "missed, with an error in a change of 11%, against a bar of 3.5% and 22% for predicting no change", "least_change_taken_as_resolved": "13%"}, "mean bond length": {"bar": "missed, with an error in a change of 2.7% among films, against a bar of 2% and 22% for predicting no change", "least_change_taken_as_resolved": "4%"}, "mean coordination number": {"bar": "missed, with an error in a change of 13% (15% among films), against a bar of 10% and 69% for predicting no change", "least_change_taken_as_resolved": "17%"}}, "failed": {"Tauc gap, between like materials": "an error in a change of 29%, against a bar of 9% and 24% for predicting no change"}}, "atoms_in_the_cell": {"Ge": 7, "S": 39, "Te": 54}, "density_g_per_cm3": 4.503, "youngs_modulus_gpa": 17.217, "mean_coordination": 2.26, "mean_bond_length_angstrom": 2.526, "formation_energy_ev_per_atom": 0.054, "bulk_modulus_gpa": 14.509, "shear_modulus_gpa": 6.611, "failures": [], "structure_from_the_learned_potential": {"cubic_cell_side_angstrom": 14.481, "positions_angstrom": {"Ge": [[10.4, 6.939, 0.483], [10.771, 6.743, 8.392], [10.618, 0.96, 7.799], [12.606, 7.742, 10.311], [10.902, 10.248, 11.852], [9.28, 2.866, 6.089], [8.239, 6.039, 7.153]], "S": [[8.773, 6.452, 9.291], [1.312, 14.309, 1.767], [13.912, 13.423, 1.851], [10.779, 5.176, 13.638], [13.614, 2.866, 12.607], [12.929, 11.015, 11.177], [12.333, 5.648, 9.555], [9.491, 3.222, 3.938], [4.699, 5.587, 3.548], [5.185, 7.897, 9.692], [0.721, 10.499, 5.56], [11.646, 8.783, 8.567], [10.124, 12.897, 13.31], [13.924, 5.165, 2.958], [8.493, 11.625, 6.544], [12.675, 0.128, 7.585], [0.143, 3.772, 5.979], [8.906, 8.323, 14.162], [5.255, 5.096, 12.236], [10.545, 10.995, 13.936], [12.35, 7.935, 0.95], [6.423, 8.94, 8.457], [9.614, 10.007, 6.14], [7.77, 11.601, 1.216], [12.64, 12.902, 10.504], [9.752, 0.665, 9.776], [9.248, 10.882, 10.515], [0.127, 8.308, 10.93], [9.57, 5.992, 2.323], [4.775, 3.26, 0.636], [1.584, 7.172, 14.273], [11.341, 14.045, 4.313], [4.615, 13.431, 12.114], [10.32, 6.278, 6.264], [7.549, 3.912, 7.025], [8.96, 0.645, 6.317], [11.117, 3.089, 7.308], [0.257, 9.355, 7.153], [11.174, 8.056, 11.993]], "Te": [[3.348, 8.043, 12.968], [5.73, 12.817, 1.598], [3.0, 8.373, 8.609], [6.773, 0.643, 8.647], [6.71, 12.034, 4.865], [14.409, 6.989, 6.47], [5.548, 6.272, 1.274], [1.384, 0.113, 5.93], [12.979, 7.315, 3.264], [0.546, 2.719, 8.134], [1.816, 12.464, 8.949], [9.399, 13.005, 2.474], [2.371, 10.597, 11.033], [6.441, 8.743, 2.117], [2.339, 4.427, 14.168], [1.679, 2.742, 4.269], [7.266, 4.202, 3.341], [12.808, 1.449, 4.08], [7.177, 6.798, 13.023], [10.081, 1.607, 13.248], [0.018, 5.159, 12.733], [6.56, 0.089, 14.038], [0.569, 10.376, 2.219], [6.031, 4.212, 10.187], [2.508, 6.771, 5.52], [2.028, 5.417, 3.045], [8.471, 1.011, 1.44], [14.47, 10.341, 14.051], [8.107, 12.634, 11.877], [5.381, 11.229, 11.626], [12.451, 12.272, 8.035], [11.456, 2.141, 10.878], [2.779, 1.786, 13.169], [5.901, 2.028, 4.383], [6.428, 7.758, 6.343], [1.683, 12.343, 13.138], [1.587, 6.372, 10.171], [4.395, 12.19, 8.061], [4.212, 10.898, 5.571], [8.705, 7.821, 3.61], [4.243, 10.148, 0.162], [4.182, 3.44, 6.516], [12.137, 2.351, 1.616], [2.408, 13.235, 3.686], [3.098, 9.166, 2.523], [4.263, 0.636, 7.2], [4.084, 1.652, 2.234], [13.152, 12.128, 4.996], [3.019, 3.83, 9.119], [0.66, 1.397, 11.423], [5.716, 1.505, 11.007], [8.548, 4.236, 13.439], [11.099, 10.312, 4.188], [12.626, 0.016, 0.135]]}}, "structure_relaxed_by_dft": {"cubic_cell_side_angstrom": 14.72, "positions_angstrom": {"Ge": [[10.778, 6.907, 0.343], [10.808, 7.005, 8.468], [10.77, 1.106, 8.074], [12.813, 8.046, 10.256], [11.087, 10.47, 12.05], [9.176, 2.962, 6.448], [8.213, 6.076, 7.395]], "S": [[8.781, 6.893, 9.405], [1.28, 0.181, 2.32], [14.163, 13.903, 2.145], [11.023, 5.159, 13.607], [13.95, 3.024, 13.094], [13.089, 11.265, 11.316], [12.42, 5.927, 9.594], [9.172, 3.491, 4.355], [4.598, 5.821, 3.093], [5.148, 8.112, 9.473], [0.253, 10.32, 5.201], [11.755, 9.035, 8.518], [10.349, 13.101, 13.691], [14.004, 5.133, 3.032], [8.698, 11.649, 6.69], [12.843, 0.28, 7.717], [0.193, 3.574, 6.665], [9.324, 8.392, 14.372], [5.879, 5.228, 11.83], [10.703, 11.148, 14.17], [12.769, 7.794, 0.762], [6.347, 9.062, 8.143], [9.591, 9.995, 5.942], [7.981, 11.806, 1.491], [12.791, 13.2, 10.795], [10.058, 0.64, 10.099], [9.428, 11.236, 10.774], [0.148, 8.53, 10.86], [9.867, 5.721, 2.01], [5.184, 3.449, 0.167], [1.864, 7.628, 14.125], [11.405, 14.294, 4.649], [4.743, 13.69, 12.413], [10.278, 6.253, 6.437], [7.508, 3.947, 7.628], [9.071, 0.71, 6.656], [11.072, 3.267, 7.634], [0.207, 9.225, 6.909], [11.436, 8.272, 12.03]], "Te": [[3.906, 8.327, 13.243], [5.879, 12.891, 2.004], [2.988, 8.412, 8.196], [7.018, 0.462, 9.136], [7.021, 12.535, 5.116], [14.469, 6.922, 6.191], [5.649, 6.455, 0.861], [1.483, 14.458, 6.508], [13.21, 7.407, 3.18], [0.641, 2.501, 9.008], [1.28, 12.301, 8.289], [9.58, 13.268, 2.69], [2.922, 10.499, 11.344], [6.782, 8.741, 1.978], [2.478, 5.024, 13.926], [1.783, 2.64, 5.221], [6.823, 4.591, 3.87], [12.783, 1.527, 4.364], [7.632, 7.01, 13.07], [10.156, 1.56, 13.626], [0.034, 5.224, 12.573], [6.539, 14.678, 14.614], [0.846, 11.004, 1.976], [7.645, 3.838, 11.208], [2.326, 6.703, 5.093], [1.752, 5.25, 2.774], [8.488, 1.045, 1.608], [14.55, 10.772, 14.18], [8.388, 12.997, 12.18], [5.762, 11.581, 11.942], [12.708, 12.687, 8.331], [11.737, 2.047, 11.305], [2.964, 2.151, 13.34], [5.529, 1.982, 4.057], [6.407, 7.53, 6.228], [1.688, 12.386, 12.926], [1.527, 6.69, 9.801], [4.192, 12.18, 8.302], [4.554, 11.312, 5.627], [8.639, 7.221, 3.492], [4.559, 10.532, 0.375], [4.138, 3.426, 6.541], [11.913, 2.328, 1.947], [2.491, 13.554, 3.949], [3.045, 9.352, 2.383], [4.564, 0.237, 7.862], [3.895, 2.298, 1.773], [13.113, 12.177, 5.057], [3.011, 3.906, 9.2], [0.641, 1.344, 11.974], [6.148, 1.371, 11.614], [8.832, 4.216, 13.922], [11.071, 10.562, 4.07], [12.974, 0.215, 0.376]]}}, "run_times": ["melt and quench on a learned NEP in LAMMPS, and an anneal on PET-MAD-S 1.6, 6 runs (100 atoms): 937 to 1,115 s each on 4 vCPUs (AMD EPYC).", "r²SCAN+rVV10 relaxation in VASP, 6 runs (100 atoms): 1,280 to 3,743 s each on 16 vCPUs (AMD EPYC).", "a step, with no result, 4 runs: 142 to 12,160 s each on 16 vCPUs (AMD EPYC).", "r²SCAN+rVV10 elastic constants in VASP, with no result: 307 s on 16 vCPUs (AMD EPYC).", "HSE06 levels in VASP, 4 runs (100 atoms): 181 to 265 s each on 16 vCPUs (AMD EPYC, Intel Xeon).", "r²SCAN optical spectrum in VASP, 4 runs (100 atoms): 537 to 991 s each on 16 vCPUs (AMD EPYC, Intel Xeon).", "r²SCAN+rVV10 elastic constants in VASP, 5 runs (100 atoms): 1,088 to 2,326 s each on 16 vCPUs (AMD EPYC, Intel Xeon)."]}